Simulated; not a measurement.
{"formula": "Ce4SiBr6", "space_group": "Pbam", "property": "electric field gradients and quadrupole couplings", "method": {"name": "r²SCAN+U (U = 1 eV on Ce)", "program": "dft", "known_error": "In our tests on 74 crystals, none a known magnet or with a U, 83 quadrupole couplings lay typically 10% from the measured ones, but small ones can be far off, and in four salts with nearly degenerate d orbitals Fe's Mössbauer splittings were mostly 1.6 to 3 times too large."}, "notes": ["The gradients are for atoms at rest. Vzz is the tensor's principal value of largest size. A coupling is the size of eQVzz/h, for the isotope's tabulated quadrupole moment Q (Stone, IAEA, INDC(NDS)-0833, 2021). A site's number counts its element's sites in the structure's order.", "Spin–orbit coupling is left out, which can move the gradients at and beside Ce. In our tests it moved some heavy elements' by next to nothing, and Bi's in Bi₂Se₃ by over half.", "The gradients are those of the magnetic state, whose order, uneven filling of the orbitals or slight distortion can give a site a gradient or an asymmetry that the structure's symmetry forbids. Where it makes a site's atoms differ, the largest is given. An NQR line leaves out the hyperfine field of that order, which would split it.", "The remaining notes are on the crystal's structure and ground state.", "r²SCAN+U can choose the wrong magnetic order, or give one to a crystal that really has none."], "caution": "Some of these results are doubtful; see the notes after them.", "values": {"sites": {"Ce1": {"Vzz_1e21_V_per_m2": null}, "Ce2": {"Vzz_1e21_V_per_m2": null}, "Si": {"Vzz_1e21_V_per_m2": -0.54, "asymmetry": 0.33}, "Br1": {"Vzz_1e21_V_per_m2": -8.77, "asymmetry": 0.85, "Vzz_axis": "at 80° to its shortest bond (to Ce)", "isotope": "79Br", "quadrupole_coupling_size_MHz": 65.5, "highest_NQR_line_MHz": 36.4}, "Br2": {"Vzz_1e21_V_per_m2": -2.0, "asymmetry": 0.13, "Vzz_axis": "at 75° to its shortest bond (to Ce)", "isotope": "79Br", "quadrupole_coupling_size_MHz": 15.0, "highest_NQR_line_MHz": 7.5}, "Br3": {"Vzz_1e21_V_per_m2": -1.9, "asymmetry": 0.14, "Vzz_axis": "at 78° to its shortest bond (to Ce)", "isotope": "79Br", "quadrupole_coupling_size_MHz": 14.1, "highest_NQR_line_MHz": 7.09}}}, "structure": {"cell": {"a": 13.811, "b": 14.631, "c": 4.298}, "sites": [["Ce", "4g", 0.1195, 0.1614, 0], ["Ce", "4h", 0.1198, 0.9207, 0.5], ["Si", "2a", 0, 0, 0], ["Br", "4g", 0.2457, 0.3359, 0], ["Br", "4h", -0.0014, 0.7449, 0.5], ["Br", "4h", 0.2468, 0.5889, 0.5]], "relaxed_in": "r²SCAN+U (U = 1 eV on Ce)", "starting_structure": "a guess, made by putting other elements into another crystal's structure, and relaxing or resizing it with learned potentials"}, "ground_state": {"method": "r²SCAN+U", "program": "dft", "energy_above_hull_meV_per_atom": 0, "magnetic_order": "antiferromagnetic"}, "notes_on_the_results": {"notes": ["In 10²¹ V/m², Vzz comes out as −7.52 (asymmetry 0.32) at Ce1 and +6.87 (asymmetry 0.34) at Ce2. That isn't given as a value, since the f shell may be partly filled, and this calculation can't be relied on for which of its orbitals are filled.", "By Löwdin's projections, Br1's p orbital along the axis of Vzz holds 1.88 electrons, and the two across it 1.78 each on average; Br2's p orbital along the axis of Vzz holds 1.79 electrons, and the two across it 1.78 each on average; Br3's p orbital along the axis of Vzz holds 1.79 electrons, and the two across it 1.78 each on average. These counts move charge from anions to cations, so they compare only between sites with like neighbours, and to about 0.03 electron. In our tests an imbalance of under 0.2 electron followed the gradient poorly.", "At Si, a coarser mesh of k-points may change the gradient by up to a quarter, or by 0.04 × 10²¹ V/m² where it is small.", "Where the asymmetry is near 1, Vzz's sign and axis say little.", "The remaining notes are on the crystal's structure and ground state.", "In its magnetic order, a distortion shifts atoms by up to 0.02 Å, which is averaged out in the structure that is given.", "The electrons with a U may settle in several states, and this is the lowest that a search found in this cell.", "The crystal comes out as a metal with its U, which suits insulators: a U favours moments, and an order of charges or orbitals that would open a gap can be missed."]}, "run_times": {"this_property": ["r²SCAN+U single point with electric field gradients, 2 runs (44 atoms, spin-polarised): 24 min (45 k-points) and 30 min (60 k-points) on 16 vCPUs (Intel Xeon).", "r²SCAN+U single point (44 atoms, 54 k-points, spin-polarised): 72 min on 32 vCPUs (Intel Xeon).", "Together these used 52 vCPU-hours."]}}